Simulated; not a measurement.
{"formula": "SiO2", "space_group": "C222_1", "property": "point defect", "of": {"defect": "F on O's site", "site": ["O", "8c", 0.161, 0.2181, 0.9515]}, "method": {"name": "r²SCAN supercell at one k-point, searched from several starting structures in PBEsol, corrected for its size, and set against HSE06's band edges", "program": "VASP 6.6.1, with our DFT code for the band edges and the permittivity, and pydefect 0.10.1 for the correction"}, "notes": ["The remaining notes are on the crystal's structure and ground state.", "The gap in r²SCAN is typically 20 to 30% too narrow, by our tests."], "caution": "Some of these results are doubtful; see the notes after them.", "structure": {"cell": {"a": 4.933, "b": 8.82, "c": 8.209}, "sites": [["Si", "8c", 0.0906, 0.1639, 0.4372], ["O", "4a", 0.809, 0, 0], ["O", "4b", 0, 0.1542, 0.25], ["O", "8c", 0.161, 0.2181, 0.9515]], "relaxed_in": "r²SCAN", "starting_structure": "a calculated one from the Materials Project"}, "values": {"host_band_gap_eV": 7.49, "stable_charges": [1, 0, -1], "transition_levels": [{"charges": "+1/0", "above_valence_band_eV": 4.78, "below_conduction_band_eV": 2.71}, {"charges": "0/-1", "above_valence_band_eV": 5.29, "below_conduction_band_eV": 2.2}], "formation_energy_with_fermi_level_at_valence_band_top_eV": {"+1": -2.65, "0": 2.13, "-1": 7.42}, "formation_energy_with_fermi_level_in_mid_gap_eV": 1.1, "growth_for_these_energies": {"favours_the_defect": "most", "chemical_potentials_from_elements_at_0_K_eV": {"F": -4.27, "O": -4.52}, "in_equilibrium_with": ["elemental Si", "solid Si₂O₃F₂ from our own calculations"]}, "unpaired_electrons": {"+1": 0, "0": 1, "-1": 0}, "capture_of_a_carrier": {"charge_before": 0, "captures": "hole", "zero_phonon_line_eV": 4.77, "relaxation_energy_eV": 2.92, "mean_phonon_energy_meV": 55, "huang_rhys_factor": 52.8, "classical_barrier_to_nonradiative_capture_eV": 0.29, "emission_peak_if_radiative_eV": 1.86, "emission_width_at_300_K_eV": 1.06}}, "ground_state": {"method": "r²SCAN", "program": "our DFT code", "energy_above_hull_meV_per_atom": 9, "magnetic_order": "none"}, "notes_on_the_results": {"notes": ["Charges from +1 to −1 were calculated, in a supercell of 48 atoms whose images lie 9.6 Å apart. There, at one mean-value k-point, away from Γ, VASP relaxed 13 defect structures with PBEsol, and then, with r²SCAN, the best at each charge that the defect held. A relaxation stops, often at its first step in the second functional, once it is predicted to gain under 4 meV more in the first or 8 meV in the second, and that gain is counted. One that runs out of steps may have up to 50 meV left. The size correction (after Kumagai and Oba) uses a static permittivity of 3.8 to 3.9 by axis. Of three sites it is on the one that is lowest at a charge of +1, by 0.03 and 0.03 eV in PBEsol. Its other charges were started only there, and on another site its levels may differ. Of the four sites that O has, only three were calculated.", "Aligned by the mean electrostatic potential, HSE06's valence-band top lies 0.88 eV below r²SCAN's, and its conduction-band bottom 0.27 eV above r²SCAN's, whose gap is 6.34 eV with the supercell's settings. Unless it is said below, a deep level stays put while those edges move, so its depth changes by that edge's shift.", "At a charge of +1, it has 2 Si at 1.75 Å, where O had 2 Si at 1.61 Å. At a charge of 0, with one unpaired electron and 56% of the atoms' spin on one Si, it has 1 Si at 1.58 Å, where O had 2 Si at 1.61 Å (of which 1 Si is now 2.92 Å away), and lies 0.3 Å off the site, and one Si atom has moved 1.1 Å away from the defect's site. At a charge of −1, it has 1 Si at 1.73 Å, where O had 2 Si at 1.61 Å (of which 1 Si is now 2.78 Å away), and lies 1.8 Å off the site.", "At a charge of 0 the defect can capture a hole from the valence-band top, which frees 4.77 eV. The atoms then move, by 5.7 amu^½ Å in mass-weighted distance, and give 2.92 eV to phonons, so the emission peaks at 1.86 eV. Of that relaxation, 0.27 eV is the correction for the cell's size, mostly for the ions' polarisation beyond it. The motion and its forces are only those within the cell. By the forces that set off that motion, the phonons' mean energy is 55 meV, and so the Huang–Rhys factor is 53. That makes the band 0.95 eV wide at half its height in the cold, and 1.06 eV at 300 K. The two states' parabolas cross 0.29 eV up, which is the classical barrier to capture without light. Any error in HSE06's gap passes into these energies. Stiff modes rule the phonons' mean energy, so the Huang–Rhys factor is a lower bound. The hole is taken from its band's edge, though by this method it first traps itself in this crystal, by 0.66 eV, which would lower the zero-phonon line by as much. In our tests in GaN, this method's emission peaks were 0.15 to 0.9 eV too low.", "At a charge of 0 and −1 at least one starting structure didn't settle, or rearranged the whole cell, and is left out.", "F₂ and O₂ are taken as no richer than at 1000 K and 1 bar, and all else is at 0 K. With the Fermi level less than 2.65 eV above the valence-band top, or less than 0.07 eV below the conduction-band bottom, its energy is below zero, so it would form until it had pushed the Fermi level back.", "Only the nearest neighbours are listed, so longer bonds may be left out. HSE06 often makes so wide a gap too narrow, by a few tenths of an eV or, in the widest, by over 2 eV, so levels may lie further from one edge or both than is given, and one just inside the true gap may be missed. The edges' error also passes into the formation energies of charged states, and of those with a shallow or localised carrier.", "The remaining notes are on the crystal's structure and ground state.", "The crystal's relaxation began in space group P2_1 with 12 atoms in the primitive cell, and ended within 0.03 Å of the higher symmetry of space group C222_1.", "The crystal lies 9 meV per atom above another structure of this formula, a measured one (COD 9005017) in space group P3_221."], "on_the_method": {"known_error": "Twenty donors' levels were 0.15 eV from measured ones on average, but the seven deeper than 0.1 eV were 0.4 off and the worst 1.4; formation energies were 0.5 eV off for Schottky and Frenkel pairs, nearly all in halides, and a like calculation of neutral oxygen vacancies was 0.8 eV off."}}, "run_times": {"this_property": ["Our DFT code, r²SCAN single point, 2 runs (12 atoms): 14 s (48 k-points) and 34 s (256 k-points) on 4 vCPUs (AMD EPYC).", "Our DFT code, HSE06 single point with band energies (12 atoms, 32 k-points, bands at 1 k-point): 30 s on 16 vCPUs (AMD EPYC).", "Our DFT code, r²SCAN single point with band energies (12 atoms, 108 k-points, bands at 4 k-points): 21 s on 4 vCPUs (AMD EPYC).", "Our DFT code, r²SCAN DFPT Γ-point phonons, permittivity and Born charges with their ground state (12 atoms, 48 k-points, further k-points of its own for the field's response): 19 s on 16 vCPUs (AMD EPYC).", "pydefect, finite-size charge corrections, 14 runs: 2 to 3 s each on 4 vCPUs (AMD EPYC), summing to 31 s.", "Its runs, timed or not, include those on the perfect crystal, and any on an element, but not those behind its hull of competing phases."]}}